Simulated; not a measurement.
{"formula": "LiAuBr4", "space_group": "P2_1/c", "property": "Mössbauer parameters", "of": {"nucleus": "197Au"}, "method": {"name": "r²SCAN+rVV10", "program": "dft", "known_error": "Those of linear gold(I) were 11 to 38% too small, and those of square-planar gold(III) up to 1.9 mm/s off, most of all where the measured one is near zero."}, "notes": ["Spin–orbit coupling is left out, which can move the gradients at and beside Au. In our tests it moved some heavy elements' by next to nothing, and Bi's in Bi₂Se₃ by over half.", "The remaining notes are on the crystal's structure and ground state.", "In our tests on compounds of Rh, Ir, Pd, Pt or Au with oxygen or a halogen, the gap in r²SCAN+rVV10 was typically 30 to 50% narrower than HSE06's, which may itself be too wide."], "caution": "The crystal's structure or ground state is in some doubt; see the notes after the results.", "values": {"sites": {"Au": {"isomer_shift_mm_per_s": null, "quadrupole_splitting_mm_per_s": -0.35, "Vzz_1e21_V_per_m2": -3.07, "asymmetry": 0.62, "Vzz_axis": "at 87° to its shortest bond (to Br)"}}}, "structure": {"cell": {"a": 6.584, "b": 4, "c": 13.41, "beta": 116.29}, "sites": [["Li", "2a", 0, 0, 0], ["Au", "2d", 0.5, 0, 0.5], ["Br", "4e", 0.1927, 0.162, 0.8601], ["Br", "4e", 0.2984, 0.5016, 0.1164]], "relaxed_in": "r²SCAN+rVV10", "starting_structure": "a calculated one from the Open Quantum Materials Database"}, "ground_state": {"method": "r²SCAN+rVV10", "program": "dft", "energy_above_hull_meV_per_atom": 0, "magnetic_order": "none"}, "notes_on_the_results": {"notes": ["The parameters are for atoms at rest. Velocities are for the γ ray of 77.3 keV. The splitting has the sign of eQVzz, for the ground level's tabulated quadrupole moment Q of +547 mb (Stone, IAEA, INDC(NDS)-0833, 2021).", "At Au the isomer shift comes out as +0.22 mm/s.", "By Löwdin's projections in the DFT code, Au's d orbitals hold 9.37 electrons, and dxy + dx²−y² − (dxz + dyz)/2 − dz² is −0.50, with z along the axis of Vzz. These counts move charge from anions to cations, so they compare only between sites with like neighbours, and to about 0.03 electron. A positive imbalance makes Vzz more positive, but uneven p orbitals, which aren't counted, often outweigh it.", "The isomer shift is against a source in Pt, from the density at the nucleus by a straight line that is fitted to the measured shifts of 12 sites. It misses those by nearly a fifth of their range, so the shift isn't given as a value.", "The remaining notes are on the crystal's structure and ground state.", "Learned potentials relaxed some other structures of this formula and put them higher, and DFT didn't calculate them, so one may still be lower."]}, "run_times": {"this_property": ["r²SCAN+rVV10 single point with electric field gradients (12 atoms, 120 k-points): 42 s on 4 vCPUs (Intel Xeon).", "r²SCAN+rVV10 single point (12 atoms, 120 k-points): 11 s on 16 vCPUs (Intel Xeon).", "Together these used 5.7 vCPU-minutes."]}}